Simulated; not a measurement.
{"formula": "Bi2PtO4", "space_group": "P4/ncc", "property": "band gap", "method": {"name": "HSE06, without phonons or spin–orbit coupling, but for the values that name the coupling", "program": "dft", "known_error": "We have no test on such crystals, and in our tests on nine compounds of Pd, Pt or Ir without moments, none an oxide, fluoride or chloride, HSE06 missed the measured gap by 0.3 eV on average, either way."}, "notes": ["HSE06's band edges were sought on its k-mesh, at points where the ground state's bands lie at or near their edges, and where its own levels pointed to a narrower gap. So a place that symmetry doesn't fix is usually taken from those bands, and is only rough.", "The change that spin–orbit coupling makes to the gap is from HSE06 made self-consistent with it.", "Coordinates of k are in the reciprocal axes of the conventional cell."], "caution": "Some of these results are doubtful; see the notes after them.", "values": {"band_gap_eV": 0.29, "gap_type": "indirect", "valence_top_at": "near k = (0.25, 0, 0)", "conduction_bottom_at": "near k = (0, 0, 0.43)", "least_direct_gap_eV": 0.77, "least_direct_gap_at": "near k = (0, 0, 0.07)", "band_gap_with_spin_orbit_eV": 0.23, "least_direct_gap_with_spin_orbit_eV": 0.43}, "structure": {"origin_choice": 2, "cell": {"a": 8.732, "c": 5.926}, "sites": [["Bi", "8f", 0.0791, 0.9209, 0.25], ["Pt", "4c", 0.25, 0.25, 0.0816], ["O", "16g", 0.0456, 0.1386, 0.0867]], "relaxed_in": "r²SCAN", "starting_structure": "a calculated one from the Open Quantum Materials Database"}, "ground_state": {"method": "r²SCAN", "program": "dft", "energy_above_hull_meV_per_atom": 27, "band_gap_eV": 0.0, "band_gap_with_spin_orbit_eV": 0.0, "magnetic_order": "none"}, "notes_on_the_results": {"notes": ["In so narrow a gap the coupling may have inverted the bands, which this calculation doesn't check."]}, "run_times": {"this_property": ["HSE06 single point with band energies, 6 runs (28 atoms): from 22 s (8 k-points, bands at 3 k-points) to 70 s (45 k-points, bands at 5 k-points) on 16 vCPUs (AMD EPYC), summing to 4.7 min.", "HSE06 single point, 3 runs (28 atoms): from 23 s (8 k-points) to 43 s (45 k-points) on 16 vCPUs (AMD EPYC), summing to 1.8 min.", "r²SCAN+SOC single point with band energies (28 atoms, 72 k-points, with a search for the band edges over many further k-points): 29 s on 16 vCPUs (AMD EPYC).", "HSE06+SOC single point with band energies, 2 runs (28 atoms, 36 k-points): 15 min (bands at 3 k-points) and 19 min (bands at 5 k-points) on 8 vCPUs (AMD EPYC).", "Together these used 6.4 vCPU-hours."]}}